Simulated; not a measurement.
{"subject": "Diffusion of one W adatom on Cu(111) with Ta in a quarter of its top layer", "series": ["Adatoms on Cu(111) with Ta in a quarter of its top layer, in which the adatom changes", "W adatoms on Cu(111), with a solute in a quarter of its top layer, in which the solute changes"], "substrate": "The cell has Cu₆₀Ta₄ and one adatom, in 10.07 × 10.07 Å at 60°, and is 21.7 Å high. It was cut from the fcc crystal (a = 3.561 Å in r²SCAN+rVV10), with close-packed rows along x, and its lowest 32 atoms are held. The added element's arrangement is a chosen model, p(2×2), and wasn't compared with others, such as mixed, clustered or misfitted ones. The clean slab was relaxed in each semilocal method, also from one random shake, which found nothing lower by over 0.02 eV. No other reconstruction was tried, whatever the real face does.", "method": {"r²SCAN+rVV10": "Plane-wave PAW in the DFT code, with a cutoff of 450 eV (the middle of a smooth one), 3 × 3 k-points centred on Γ, Gaussian smearing of 0.15 eV extrapolated to zero, and a dipole correction. Spin is collinear, with a free moment. Each site and saddle is converged to 0.03 eV/Å on DFT's own forces, and each saddle's DFT curvature along its path is negative or nearly zero, unless a doubt says otherwise. Forces had an SCF tolerance of 1e-6 eV an atom, which is looser than the default. Each energy had the default, and the program's search for lower electronic states.", "PBEsol": "Converged in the same way at its own lattice constant (+0.1%), with a cutoff of 420 eV. Its points began at r²SCAN+rVV10's, and it had no search of its own for other sites or paths.", "RPBE": "Converged in the same way at its own lattice constant (+3.2%), with a cutoff of 420 eV. r²SCAN+rVV10's points didn't give its barriers, so it had a search of its own, from those paths.", "search": "The learned potential PET-MAD-S v1.6.0 and then PET-OMAD-S v1.0.0, corrected to this case's 79 r²SCAN+rVV10 points, proposed the structures. From 10 unlike places it found 2 sites and traced 4 paths between sites, and 4 exchanges with one surface atom, of which DFT followed the lowest if it came within about 0.6 eV of the hops. Every energy here is DFT's, but which sites a saddle joins, and the stability of each point in other directions, rest on that corrected potential.", "left_out": "The energies have no zero-point or thermal part, and no spin–orbit coupling. The cell is neutral, and the surface has no defects but those named."}, "known_errors": ["No measurement on a strained, capped, alloyed or partly covered metal was compared. Against 87 measured barriers on flat faces, mostly of metals, r²SCAN+rVV10's median error is 26% (0.08 eV), more often too high than too low, which misses our mark of 20%. Between cases that share an adatom or a substrate and differ by over 0.1 eV, it has the right order in 169 of 186 pairs, with a mean error of 47% of the mean difference. The measurements have errors too, and those of different laboratories sometimes differ severalfold. On the 67 that all three have, the median errors are 25% in r²SCAN+rVV10, 26% in PBEsol and 19% in RPBE.", "Against 26 measured adsorption energies of metal atoms, nearly all on metals, r²SCAN+rVV10's median error is 26% (0.53 eV; always guessing the measured median gives 15%), and it binds too strongly in 21. That misses our mark of 10%.", "A harder search from other starts, begun on another potential, was made for 24 random cases of this sort. It changed none of 31 barriers by over 0.03 eV, and 2 more had a value in only one of the searches. Rearranged structures are only met by chance, and it met one over 0.1 eV below the usual search's lowest in 1 of those cases. In one its lowest site was 1.6 eV (20%) higher.", "In 15 random cases on flat metals, two more layers with a finer k-mesh and more vacuum changed barriers by a mean of 0.01 eV (2% of their mean size) and at most 0.03 eV, and adsorption energies by a mean of 0.04 eV (1% or less of their mean size) and at most 0.14 eV. In 1 case the larger cell gave no barrier. In one more the two cells' lowest sites were unlike structures, 2.8 eV apart.", "In 11 random cases on flat metals, a wider cell changed barriers by a mean of 0.01 eV (3% of their mean size) and at most 0.07 eV, and adsorption energies by a mean of 0.04 eV (1% of their mean size) and at most 0.11 eV. In one more the two cells' lowest sites were unlike structures, 1.1 eV apart."], "meanings": "An adsorption energy is from the clean slab and the free atom, and is negative where the atom binds. A barrier for hopping is the highest saddle on the lowest route that was found from the adatom's lowest site to a copy of it, less that site's energy. A structure counts as rearranged, and not as a site, if an atom of the slab has left its place, or if the adatom lies over 2 Å below where it would touch the slab from above (by covalent radii). In an exchange the adatom takes a surface atom's place, and that atom becomes the adatom. Its barrier also counts from the lowest site.", "doubts": ["Some of these results are doubtful; see the notes after them."], "energies_eV": {"barrier for hopping, in the easiest direction": {"r²SCAN+rVV10": 0.666, "PBEsol": 0.545, "RPBE": 0.49}, "barrier for exchange with a surface atom": {"r²SCAN+rVV10": 0.951, "PBEsol": 0.961, "RPBE": 0.875}, "adsorption energy": {"r²SCAN+rVV10": -4.839, "PBEsol": -5.574, "RPBE": -4.644}, "energy after an exchange, from the adatom's lowest site": {"r²SCAN+rVV10": -2.456}, "adsorption energy in the rearranged structure": {"r²SCAN+rVV10": -6.755}}, "agreement_between_methods": ["The barrier for hopping spans 0.176 eV among these 3 methods, or 31% of their mean size.", "The adsorption energy spans 0.930 eV among these 3 methods, or 19% of their mean size.", "Of the easiest hop and exchange, the easiest hop is lower in r²SCAN+rVV10, PBEsol and RPBE.", "They agree on the sign of each energy that more than one of them gives."], "routes_in_r²SCAN+rVV10": {"barrier for hopping, in the easiest direction": "Routes of this height span the whole plane. On the corrected potential one of them has 3 moves, of 1.2, 2.1 and 2.1 Å, and advances by (2.5, 4.4) Å.", "barrier for exchange with a surface atom": "On the corrected potential the Cu atom that is pushed out ends 2.7 Å from where the adatom was."}, "sites_and_saddles_in_r²SCAN+rVV10": {"lowest site": {"nearest_neighbours_A": "1 Ta at 2.29", "height_over_the_clean_slab's_outermost_atom_A": 1.55, "most_displaced_atom_of_the_slab": "Cu, by 1.33 Å, with its neighbours 1 Cu at 2.44, 1 Cu at 2.47, 1 Cu at 2.50, 1 Ta at 2.51, 1 Ta at 2.65 Å", "adatom's_Bader_charge_e": 0.06, "adatom's_Hirshfeld_moment_muB": 0.54, "cell's_moment_muB": 1.06, "change_in_the_work_function_eV": -0.24, "atoms_around_the_adatom_A": "W 0.00 0.00 0.00; Ta -1.22 -0.73 -1.79; Cu 0.69 1.83 -1.61; Cu 1.94 -0.35 -1.60; Cu -1.69 1.84 -1.40; Cu 0.76 -2.42 -1.38; Cu -3.16 0.11 -0.44; Cu -1.47 -2.83 -0.43; Cu -0.57 1.10 -3.74; Cu 0.69 -1.08 -3.74; Cu 3.19 1.82 -1.70"}, "saddle of the hop": {"energy_over_the_lowest_site_eV": 0.666, "nearest_neighbours_A": "1 Ta at 2.32, 1 Cu at 2.35", "height_over_the_clean_slab's_outermost_atom_A": 1.62, "most_displaced_atom_of_the_slab": "Cu, by 0.88 Å", "adatom's_Bader_charge_e": 0.1, "adatom's_Hirshfeld_moment_muB": 0.0, "change_in_the_work_function_eV": -0.16, "adatom's_rough_share_of_the_motion_along_the_path": 0.29, "atoms_around_the_adatom_A": "W 0.00 0.00 0.00; Ta -1.37 -0.51 -1.80; Cu 1.29 -0.58 -1.88; Cu -0.16 1.90 -1.59; Cu -0.10 -2.56 -0.86; Cu 2.38 1.79 -1.61; Cu -2.59 1.85 -1.63; Cu -2.59 -2.59 -0.97; Cu 2.54 -2.60 -1.69; Cu -0.03 -1.09 -3.93; Ta 3.72 -0.36 -1.66; Cu 1.19 1.11 -3.76; Cu -3.86 -0.32 -1.60"}, "saddle of the exchange": {"energy_over_the_lowest_site_eV": 0.951, "nearest_neighbours_A": "1 Cu at 2.38, 1 Ta at 2.41, 2 Cu at 2.51", "height_over_the_clean_slab's_outermost_atom_A": 1.27, "most_displaced_atom_of_the_slab": "Cu, by 2.26 Å, with its neighbours 1 Cu at 2.34, 1 Cu at 2.45, 1 W at 2.51, 1 Ta at 2.59 Å", "adatom's_Bader_charge_e": 0.2, "adatom's_Hirshfeld_moment_muB": 0.58, "cell's_moment_muB": 0.44, "change_in_the_work_function_eV": -0.17, "adatom's_rough_share_of_the_motion_along_the_path": 0.29, "atoms_around_the_adatom_A": "W 0.00 0.00 0.00; Cu 1.78 -0.62 -1.46; Ta 0.34 1.95 -1.38; Cu -1.95 0.77 -1.37; Cu -2.31 -0.93 0.36; Cu 0.12 -2.35 -1.22; Cu 2.95 1.45 -1.20; Cu -0.88 0.81 -3.53; Cu 0.36 -1.34 -3.47; Cu -1.86 3.20 -0.69; Cu 1.64 0.83 -3.48; Cu 1.95 3.44 -0.08; Ta -2.40 -2.98 -1.22; Cu -3.68 -0.87 -1.53"}, "end of the exchange": {"energy_over_the_lowest_site_eV": -2.456, "nearest_neighbours_A": "1 Cu at 2.40, 2 Ta at 2.46, 2 Cu at 2.58", "height_over_the_clean_slab's_outermost_atom_A": -0.02, "most_displaced_atom_of_the_slab": "Cu, by 2.46 Å, with its neighbours 1 W at 2.40, 2 Cu at 2.45 Å", "place": "in the place of the atom that it pushed out", "adatom's_Bader_charge_e": 0.07, "adatom's_Hirshfeld_moment_muB": 0.0, "change_in_the_work_function_eV": -0.18, "atoms_around_the_adatom_A": "W 0.00 0.00 0.00; Cu -1.38 0.79 1.79; Ta 1.19 2.14 0.19; Ta -1.26 -2.10 0.19; Cu 2.58 0.00 -0.09; Cu 1.29 -2.24 -0.09; Cu -1.27 -0.73 -2.18; Cu 0.00 1.47 -2.18; Cu 1.27 -0.73 -2.21; Cu -2.65 0.00 -0.14; Cu -1.32 2.30 -0.14; Cu -0.01 -2.90 -2.16; Cu 2.50 1.46 -2.16; Cu -2.52 1.46 -2.18"}, "other site 1": {"energy_over_the_lowest_site_eV": 0.094, "place": "0.4 Å from the site atop an atom", "nearest_neighbours_A": "1 Cu at 2.30, 2 Ta at 2.56, 2 Cu at 2.71", "height_over_the_clean_slab's_outermost_atom_A": 1.45, "most_displaced_atom_of_the_slab": "Cu, by 0.70 Å", "adatom's_Bader_charge_e": -0.12, "adatom's_Hirshfeld_moment_muB": 0.0, "change_in_the_work_function_eV": -0.33, "atoms_around_the_adatom_A": "W 0.00 0.00 0.00; Cu 0.00 0.68 -2.19; Ta -2.30 0.32 -1.06; Ta 2.30 0.32 -1.06; Cu -1.22 -1.91 -1.49; Cu 1.22 -1.91 -1.49; Cu -1.26 2.62 -1.42; Cu 1.26 2.62 -1.42; Cu -1.31 -0.46 -3.70; Cu 1.32 -0.46 -3.70"}, "rearranged structure": {"energy_over_the_lowest_site_eV": -1.916, "nearest_neighbours_A": "1 Ta at 2.41, 4 Cu at 2.54", "height_over_the_clean_slab's_outermost_atom_A": -0.05, "most_displaced_atom_of_the_slab": "Cu, by 2.74 Å, with its neighbours 1 Cu at 2.42, 2 Ta at 2.57 Å", "adatom's_Bader_charge_e": 0.25, "adatom's_Hirshfeld_moment_muB": 0.0, "change_in_the_work_function_eV": -0.06, "atoms_around_the_adatom_A": "W 0.00 0.00 0.00; Ta -1.16 2.09 0.23; Cu -2.53 -0.16 -0.04; Cu 2.54 -0.07 -0.08; Cu -1.24 -2.22 -0.09; Cu 1.41 2.12 -0.01; Cu 1.28 -2.21 -0.03; Cu 0.02 1.40 -2.16; Cu -1.25 -0.79 -2.17; Cu 1.27 -0.79 -2.16; Cu -2.49 1.39 -2.12; Cu 2.53 1.39 -2.17; Cu 0.02 -2.96 -2.16"}}, "in_the_other_searches": {"RPBE": {"lowest site": {"nearest_neighbours_A": "1 Ta at 2.32", "size_of_the_adatom's_moment_muB": 0.0}, "saddle of the easiest hop": {"nearest_neighbours_A": "1 Ta at 2.35, 1 Cu at 2.38", "size_of_the_adatom's_moment_muB": 0.0}}}, "clean_surface": {"work_function_eV": {"r²SCAN+rVV10": 4.47, "PBEsol": 4.49, "RPBE": 4.31}, "top_layer's_d_band_centre_from_the_Fermi_level_eV": {"r²SCAN+rVV10": {"Cu": -3.51, "Ta": -0.45}}}, "free_atom": {"moment_muB": {"r²SCAN+rVV10": 6.0, "PBEsol": 6.0, "RPBE": 6.0}, "note": "Each is that method's lowest state, while the real atom has 4 unpaired electrons (by ASE's table)."}, "notes_on_the_results": {"doubts": ["r²SCAN+rVV10 converged on a lower saddle than the one given, which the search's last paths don't include, so it may have missed a lower route.", "r²SCAN+rVV10 converged on a lower minimum than the one given, which the search's last paths don't include, so it may have missed a lower site.", "RPBE converged on a lower saddle than the one given, which the search's last paths don't include, so it may have missed a lower route.", "The search met a structure in which the atom has gone beneath the surface, or displaced or reacted with its atoms, and which is 1.92 eV lower in r²SCAN+rVV10 and 2.29 eV lower in RPBE. So any barriers are those of a metastable adatom, and the barrier to that structure, which wasn't calculated, may be lower.", "In r²SCAN+rVV10 and RPBE a path between sites that is lower than the hop leads down into a rearranged structure, on the corrected potential. It wasn't counted as a hop, so the atom may well sink or react before it hops, and no rates are given.", "At the lowest site one of the slab's atoms has moved by 1.3 Å, so the adatom is partly embedded or the surface has buckled under it."]}, "run_times": ["r²SCAN+rVV10 relaxation of a bulk metal in the DFT code (1 atoms): 8 s on 8 vCPUs (AMD EPYC).", "r²SCAN+rVV10 relaxation of a clean slab (64 atoms): 464 s on 16 vCPUs (AMD EPYC).", "search for sites and paths on the learned potential PET-MAD-S v1.6.0 (65 atoms): 670 s on 8 vCPUs (Intel Xeon).", "r²SCAN+rVV10 single points that steer the search in the DFT code, 12 runs (65 atoms): 164 to 1,393 s each on 16 vCPUs (AMD EPYC, AMD EPYC 9755, Intel Xeon, Intel Xeon 6975P-C).", "search for sites and paths on the learned potential PET-OMAD-S v1.0.0, corrected to the DFT points so far, 24 runs (65 atoms): 203 to 1,545 s each on 8 vCPUs (AMD EPYC, Intel Xeon).", "r²SCAN+rVV10 points that settle a minimum, and its search for lower states, in the DFT code, 4 runs (65 atoms): 635 to 1,572 s each on 16 vCPUs (AMD EPYC, Intel Xeon).", "r²SCAN+rVV10 points that settle a saddle, and its search for lower states, in the DFT code, 4 runs (65 atoms): 358 to 3,786 s each on 16 vCPUs (AMD EPYC, Intel Xeon).", "r²SCAN+rVV10 single point of a clean slab, with the search for lower states, in the DFT code (64 atoms): 743 s on 16 vCPUs (AMD EPYC).", "r²SCAN+rVV10 states of a free atom in the DFT code (1 atoms): 31 s on 8 vCPUs (AMD EPYC).", "PBEsol relaxation of a bulk metal in the DFT code (1 atoms): 7 s on 8 vCPUs (AMD EPYC).", "PBEsol relaxation of a clean slab, 2 runs (64 atoms): 33 to 321 s each on 16 vCPUs (AMD EPYC).", "PBEsol single point of a clean slab, with the search for lower states, in the DFT code (64 atoms): 247 s on 16 vCPUs (AMD EPYC).", "PBEsol states of a free atom in the DFT code (1 atoms): 13 s on 8 vCPUs (AMD EPYC).", "PBEsol points that settle a minimum, and its search for lower states, in the DFT code, 2 runs (65 atoms): 278 to 346 s each on 16 vCPUs (AMD EPYC).", "PBEsol points that settle a saddle, and its search for lower states, in the DFT code (65 atoms): 364 s on 16 vCPUs (AMD EPYC).", "RPBE relaxation of a bulk metal in the DFT code (1 atoms): 6 s on 8 vCPUs (AMD EPYC).", "RPBE relaxation of a clean slab, 2 runs (64 atoms): 38 to 362 s each on 16 vCPUs (AMD EPYC).", "RPBE single point of a clean slab, with the search for lower states, in the DFT code (64 atoms): 335 s on 16 vCPUs (AMD EPYC).", "RPBE states of a free atom in the DFT code (1 atoms): 13 s on 8 vCPUs (AMD EPYC).", "RPBE points that settle a minimum, and its search for lower states, in the DFT code, 5 runs (65 atoms): 363 to 1,192 s each on 16 vCPUs (AMD EPYC).", "RPBE points that settle a saddle, and its search for lower states, in the DFT code, 9 runs (65 atoms): 245 to 1,409 s each on 16 vCPUs (AMD EPYC, Intel Xeon).", "RPBE single points that steer the search in the DFT code, 9 runs (65 atoms): 58 to 407 s each on 16 vCPUs (AMD EPYC, Intel Xeon).", "RPBE single points that steer the search in the DFT code, 9 runs (65 atoms): 12 to 18 s each on one H100.", "RPBE points that settle a minimum, and its search for lower states, in the DFT code, 3 runs (65 atoms): 32 to 51 s each on one H100.", "RPBE points that settle a saddle, and its search for lower states, in the DFT code, 8 runs (65 atoms): 46 to 99 s each on one H100.", "r²SCAN+rVV10 points that settle a minimum, and its search for lower states, in the DFT code (65 atoms): 41 s on one H100.", "r²SCAN+rVV10 points that settle a saddle, and its search for lower states, in the DFT code (65 atoms): 48 s on one H100.", "PBEsol points that settle a saddle, and its search for lower states, in the DFT code (65 atoms): 35 s on one H100."]}